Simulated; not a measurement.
{"formula": "Li2In2SiS6", "space_group": "Cc", "property": "relaxed structure and ground state", "method": {"name": "revPBE", "program": "dft", "in_general": "The crystal is relaxed with density functional theory in a plane-wave PAW code, using revPBE, a GGA functional, with spin. DFT starts from a learned potential's guess (PET-MAD or PET-OMat) where that lies near the starting structure, and from the starting structure too where the guess goes far. A few collinear magnetic orders are tried wherever a moment survives, and the relaxation keeps the starting symmetry unless such an order lowers it. All this is at 0 K, for perfectly ordered crystals, without zero-point energy, spin–orbit coupling, a Hubbard U or long-range dispersion forces."}, "structure": {"cell": {"a": 12.42, "b": 7.296, "c": 12.411, "beta": 109.7}, "sites": [["Li", "4a", 0, 0.1012, 0], ["Li", "4a", 0.2078, 0.294, 0.6596], ["In", "4a", 0.0183, 0.4035, 0.3076], ["In", "4a", 0.3454, 0.0649, 0.0041], ["Si", "4a", 0.2726, 0.2249, 0.248], ["S", "4a", 0.014, 0.2571, 0.4894], ["S", "4a", 0.2028, 0.2442, 0.0655], ["S", "4a", 0.2084, 0.0175, 0.8011], ["S", "4a", 0.221, 0.4682, 0.316], ["S", "4a", 0.395, 0.227, 0.6187], ["S", "4a", 0.4554, 0.2381, 0.3073]], "relaxed_in": "revPBE", "starting_structure": "a measured one from the Crystallography Open Database", "before_relaxation": {"space_group": "Cc", "cell": {"a": 12.074, "b": 7.022, "c": 12.08, "beta": 110.06}, "sites": [["Li", "4a", 0, 0.0979, 0], ["Li", "4a", 0.2106, 0.3069, 0.6538], ["In", "4a", 0.0235, 0.402, 0.3089], ["In", "4a", 0.3443, 0.0703, 0.0039], ["Si", "4a", 0.2761, 0.2326, 0.2491], ["S", "4a", 0.0171, 0.2553, 0.4912], ["S", "4a", 0.2023, 0.2611, 0.0637], ["S", "4a", 0.2066, 0.0141, 0.7994], ["S", "4a", 0.2287, 0.4776, 0.3252], ["S", "4a", 0.397, 0.2287, 0.6183], ["S", "4a", 0.4616, 0.2431, 0.3035]]}}, "values": {"volume_Å3_per_atom": 24.06, "density_g_per_cm3": 2.91, "formation_energy_eV_per_atom": -0.838, "band_gap_eV": 2.21, "least_direct_gap_eV": 2.21, "magnetic_order": "none"}, "measured": ["Measured at an unlisted temperature: a = 12.074 Å, b = 7.022 Å, c = 12.080 Å and β = 110.06° (Yin et al., Inorganic Chemistry, 2012; COD 4329223). The relaxed volume is 10.1% larger. In the measured cell, the relaxed fractional coordinates put every atom within 0.13 Å of its measured place."], "notes_on_the_results": {"notes": ["Relaxed Li₂In₂SiS₆: space group Cc, 22 atoms in the primitive cell, 24.06 Å³ per atom, 2.91 g/cm³", "Neighbours: Li1 and Li2 have 4 S at 2.55 to 2.67 Å [LiS₄, with angles of 89 to 124°]. In1 and In2 have 4 S at 2.51 to 2.56 Å [InS₄ tetrahedron, angles 94 to 119°]. Si has 4 S (1 at 2.13, 2 at 2.14 and 1 at 2.15 Å) [SiS₄ tetrahedron, angles 104 to 113°]. S1 and S5 have 2 In at 2.51 to 2.52 Å and 2 Li at 2.59 to 2.63 Å. S2, S3, S4 and S6 have 1 Si at 2.13 to 2.15 Å, 1 In at 2.52 to 2.56 Å and 1 Li at 2.55 to 2.67 Å. The shortest In–Si distance is 3.63 Å, Li–Si 3.66 Å, In–In 3.76 Å, Li–In 3.90 Å and Li–Li 3.93 Å.", "DFT ends in this structure both from the starting structure and from a learned potential's guess.", "Formation energy: −0.838 eV per atom, from bcc Li (space group Im-3m), tetragonal In (space group I4/mmm), Si (space group Fd-3m) and orthorhombic S₈ (space group Fddd).", "Magnetism: no moments survive from a start with parallel spins.", "Band gap (revPBE): 2.21 eV, direct, at Γ."]}, "run_times": {"this_calculation": ["The learned potential PET-MAD, first guess at the structure, which DFT may not use (22 atoms): 13 s on 4 vCPUs (AMD EPYC).", "revPBE single point, 3 runs (22 atoms): from 34 s (75 k-points) to 38 s (24 k-points, spin-polarised) on 4 vCPUs (Intel Xeon), summing to 1.8 min.", "revPBE relaxation (22 atoms, 24 k-points, 7 steps): 20 s on 16 vCPUs (Intel Xeon).", "revPBE relaxation (22 atoms, 15 k-points, 6 steps): 25 s on 4 vCPUs (Intel Xeon).", "revPBE single point with band energies (22 atoms, 24 k-points, bands at 54 k-points): 11 s on 16 vCPUs (AMD EPYC).", "revPBE single point with band energies (22 atoms, 24 k-points, bands at 5 k-points): 28 s on 4 vCPUs (Intel Xeon).", "Together these used 20 vCPU-minutes."]}}